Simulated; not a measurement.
{"formula": "Ca2MgSi2O7", "space_group": "P-42_1m", "property": "second-order optical susceptibility", "method": {"name": "r²SCAN perturbation theory to third order, for the electrons at low frequency with the ions held", "program": "The DFT code, with our own scripts for the figures over directions", "known_error": "In our tests on 17 crystals with gaps over 1.5 eV in r²SCAN, a main entry was typically 15% from the one measured with infrared light and at worst 3 times it, in NaNO₂, and small entries were far rougher."}, "notes": ["The response has local fields but no excitons, and keeps r²SCAN's own gap, which is about 5.2 eV on its k-mesh, though a mesh can miss the band edges.", "d is half of χ⁽²⁾, in Voigt's notation with x, y and z along a, b and c. Symmetry, and Kleinman's at low frequency, gives the entries that aren't listed, and all change sign in the inverted crystal.", "A powder's d is Kurtz and Perry's root mean square over orientations, which ignores phase matching. The largest d is a size, without its sign.", "Miller's ratio is the powder's d over the cube of the mean linear susceptibility.", "The remaining notes are on the crystal's structure and ground state.", "The gap in r²SCAN is typically 20 to 30% too narrow, by our tests."], "values": {"powder_d_pm_per_V": 0.06, "largest_d_with_pump_and_harmonic_polarised_alike_pm_per_V": 0.08, "light_polarised_for_that_d": "at θ = 55° from z and φ = 45° from x", "d_pm_per_V": {"d14": 0.07}, "refractive_indices_for_light_polarised": {"across c": 1.656, "along c": 1.664}, "miller_ratio_pm_per_V": 0.011}, "measured": ["Measured: refractive index 1.632 (akermanite, at 589 nm, in the basal plane).", "Measured: refractive index 1.638 (akermanite, at 589 nm, along c).", "Measured: refractive index 1.633 (åkermanite, at 589 nm, in the basal plane).", "Measured: refractive index 1.64 (akermanite, at 589 nm, along c).", "Measured: refractive index 1.632 (åkermanite, single crystal, at 589 nm, in the basal plane, synthetic).", "Measured: refractive index 1.64 (åkermanite, at 589 nm, along c, synthetic)."], "structure": {"cell": {"a": 7.821, "c": 4.984}, "sites": [["Ca", "4e", 0.1682, 0.6682, 0.4956], ["Mg", "2a", 0, 0, 0], ["Si", "4e", 0.3591, 0.8591, 0.0689], ["O", "2c", 0, 0.5, 0.8141], ["O", "4e", 0.3582, 0.8582, 0.7477], ["O", "8f", 0.0819, 0.1847, 0.7813]], "relaxed_in": "r²SCAN", "starting_structure": "a calculated one from the Materials Project"}, "ground_state": {"method": "r²SCAN", "program": "dft", "energy_above_hull_meV_per_atom": 21, "magnetic_order": "none"}, "run_times": {"this_property": ["r²SCAN DFPT Raman tensors and χ⁽²⁾ with their ground state (24 atoms, 16 k-points, 36-point k-mesh for the density and further k-points of its own for the field's response): 61 s on 16 vCPUs (AMD EPYC)."]}}